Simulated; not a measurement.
{"formula": "LiMnO4·3H2O", "space_group": "P6_3mc", "property": "electronic permittivity and Born charges", "method": {"name": "HSE06 perturbation theory, with the ions held, on the structure from r²SCAN+rVV10", "program": "dft", "known_error": "In our tests of HSE06 on 19 crystals without moments, the electronic permittivity was typically 2% from the measured one, and at worst 35% too low, but no tested crystal was molecular or hydrogen-bonded."}, "notes": ["The indices and the reflectance, at normal incidence, hold well below the gap and above the vibrations, and the polarisability is by Clausius and Mossotti's relation. A single permittivity is a mean over directions, and the single index and the reflectance follow from the mean electronic permittivity. The principal indices are listed lowest first, and the birefringence is their spread.", "Tensors have x along a and y in the plane of a and b, and a Born tensor is that of the atom at its site's listed position, with a row for each direction of the field. An element's sites are numbered in the structure's order.", "The structure's stability wasn't tested in HSE06.", "The remaining notes are on the crystal's structure and ground state.", "The gap in r²SCAN+rVV10 is typically 20 to 30% too narrow, by our tests."], "structure": {"cell": {"a": 7.6, "c": 5.236}, "sites": [["Li", "2a", 0, 0, 0], ["Mn", "2b", "1/3", "2/3", 0.2407], ["O", "2b", "1/3", "2/3", 0.9378], ["O", "6c", 0.1233, 0.8767, 0.7491], ["O", "6c", 0.4481, 0.5519, 0.3411], ["H", "12d", 0.0663, 0.3357, 0.763]], "relaxed_in": "r²SCAN+rVV10", "starting_structure": "a calculated one from the Materials Project"}, "values": {"electronic_permittivity": 2.81, "refractive_index": 1.68, "principal_refractive_indices": [1.627, 1.703, 1.703], "birefringence": 0.076, "reflectance_below_the_gap": 0.064, "electronic_polarisability_Å3_per_formula_unit": 11.8, "electronic_permittivity_tensor": [[2.9, 0, 0], [0, 2.9, 0], [0, 0, 2.65]], "born_charges_e": [{"site": "Li", "mean": 1.08, "tensor": [[1.08, 0, 0], [0, 1.08, 0], [0, 0, 1.09]]}, {"site": "Mn", "mean": 2.88, "tensor": [[2.96, 0, 0], [0, 2.96, 0], [0, 0, 2.71]]}, {"site": "O1", "mean": -0.94, "tensor": [[-0.35, 0, 0], [0, -0.35, 0], [0, 0, -2.11]]}, {"site": "O2", "mean": -1.03, "tensor": [[-0.94, -0.19, 0.06], [-0.19, -1.16, -0.03], [-0.04, 0.02, -0.98]]}, {"site": "O3", "mean": -1.14, "tensor": [[-1.94, 0.83, -0.45], [0.83, -0.98, 0.26], [-0.47, 0.27, -0.51]]}, {"site": "H", "mean": 0.58, "tensor": [[0.93, -0.22, -0.14], [0.01, 0.35, -0.05], [0.08, 0.05, 0.47]]}]}, "ground_state": {"method": "r²SCAN+rVV10", "program": "dft", "energy_above_hull_meV_per_atom": 46, "magnetic_order": "none"}, "run_times": {"this_property": ["HSE06 single point (30 atoms, 36 k-points): 18 s on 16 vCPUs (Intel Xeon).", "HSE06 DFPT permittivity and Born charges with their ground state (30 atoms, 36 k-points, further k-points of its own for the field's response): 59 s on 32 vCPUs (Intel Xeon).", "Together these used 36 vCPU-minutes."]}}